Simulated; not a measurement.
{"formula": "TlFeBr4", "space_group": "I4_1/amd", "property": "orbital make-up of the electronic states", "method": {"name": "r²SCAN+U+rVV10 (U = 2.5 eV on Fe), with Löwdin's projections of the states", "program": "our DFT code", "known_error": "In our tests on eleven compounds of Cr to Ni, VASP's U, which acts on other orbitals than our DFT code's, gave the d states 1 to 9 points more of the valence edge, in one made the lowest empty state another band's, and moved the d states' centre up by up to 0.4 eV and the anion's p down by up to 0.6 in the five where those were compared, while another choice of orbitals often changes a share by 10 to 60% of itself."}, "notes": ["Our DFT code projects the states on free atoms' orbitals, made orthogonal by Löwdin's method, and our own script averages over energy, so counts and shares are approximate.", "A shell's centre is the mean energy of the middle 80% of its filled states, over all its element's atoms, and its marks are the means around their 10% and 90% points. Its count includes its share of the bonds, so a formally empty shell has one too.", "Energies are from the valence-band top, and states are counted down to −12 eV, or −17 for Tl 6s, Tl 6p and Br 4p. A shell may have gaps between its marks, so its centre is a mean and needn't be a level. Weight in a distant band can pull a mark far out, and the centre too.", "The U lowers the filled states of the shell that it acts on and raises the empty ones, so these figures depend on its size.", "The shares of the highest filled and the lowest empty state are means over any states that are degenerate with them. Those within 0.3 eV can differ, since a flatter band nearby can outweigh that state.", "The rest of the states lies in shells that aren't named, such as most elements' outer s, or in no orbital, as between the atoms. Most metals' empty p shells aren't projected on, so their neighbours' counts and shares take in part of that weight.", "These states are calculated without spin–orbit coupling, which would split Br 4p and Tl 6p.", "The remaining notes are on the crystal's structure and ground state.", "In our tests on five chlorides and bromides, the gap in r²SCAN with a U was up to 1.5 eV too narrow.", "r²SCAN+U+rVV10 can choose the wrong magnetic order, or give one to a crystal that really has none."], "values": {"filled_shells": {"Tl 6s": {"electrons_per_atom": 2.0, "centre_eV": -3.0, "lower_mark_eV": -4.5, "upper_mark_eV": -0.2}, "Tl 6p": {"electrons_per_atom": 0.8, "centre_eV": null, "lower_mark_eV": null, "upper_mark_eV": -0.9}, "Fe 3d": {"electrons_per_atom": 5.9, "centre_eV": -5.42, "lower_mark_eV": -6.1, "upper_mark_eV": -1.4}, "Br 4p": {"electrons_per_atom": 5.4, "centre_eV": -1.4, "lower_mark_eV": -3.3, "upper_mark_eV": -0.4}}, "shares_within_0.3_eV_of_the_valence_band_top_percent": {"Br 4p": 73, "Tl 6s": 20, "Fe 3d": 5, "Tl 6p": 1, "the rest": 1}, "shares_within_0.3_eV_of_the_conduction_band_bottom_percent": {"Fe 3d": 77, "Br 4p": 19, "Tl 6p": 2, "the rest": 2}, "shares_of_the_highest_filled_state_percent": {"Br 4p": 70, "Tl 6s": 23, "Fe 3d": 5, "Tl 6p": 1, "the rest": 1}, "shares_of_the_lowest_empty_state_percent": {"Fe 3d": 73, "Br 4p": 17, "Tl 6p": 6, "the rest": 4}}, "structure": {"origin_choice": 2, "cell": {"a": 10.216, "c": 8.452}, "sites": [["Tl", "4a", 0, 0.75, 0.125], ["Fe", "4b", 0, 0.25, 0.375], ["Br", "16h", 0, 0.0661, 0.2078]], "relaxed_in": "r²SCAN+U+rVV10 (U = 2.5 eV on Fe)", "starting_structure": "a calculated one from the Alexandria database"}, "ground_state": {"method": "r²SCAN+U+rVV10", "program": "our DFT code", "energy_above_hull_meV_per_atom": 44, "magnetic_order": "antiferromagnetic"}, "notes_on_the_results": {"notes": ["Part of Tl 6p lies far down, among the s bands, which pull its lower mark down to −14.0 eV, and can pull its centre too, which comes out at −4.58 eV, so neither is given as a value.", "The remaining notes are on the crystal's structure and ground state.", "Another structure of this formula, a measured one (COD 8103981) in space group Pnna, lies 37 meV per atom below the crystal."]}, "run_times": {"this_property": ["Our DFT code, r²SCAN+U+rVV10 single point with density of states (24 atoms, 3×3×3 k-mesh, 245-point k-mesh for the density of states, spin-polarised): 1.9 min on 16 vCPUs (Intel Xeon)."]}}